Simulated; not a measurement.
{"formula": "NaBaNdSi3O9", "space_group": "P2_12_12_1", "property": "effective masses", "method": {"name": "r²SCAN without spin–orbit coupling or phonons, as the bare bands' conductivity masses, averaged over each edge's carriers at 300 K", "program": "Our DFT code and BoltzTraP2 26.3.1"}, "notes": ["A carrier's mass is the harmonic mean over directions.", "The distance to the next band is the least at one k-point, among the states within 0.1 eV of the edge.", "A density-of-states mass gives the effective density of states at 300 K, and can lie under the conductivity mass where a band isn't parabolic.", "Real 4f levels, which are left out, can lie within the gap, and then take the place of a band edge.", "The remaining notes are on the crystal's structure and ground state.", "Nd is calculated as trivalent, with its 4f electrons held in the core, so their moment and levels are left out. Its PAW file is pslibrary's, regenerated with an added f projector that was set by agreement with VASP.", "The gap in r²SCAN is usually too narrow, but the 4f levels that are left out, above all Pr's and Tb's, can really lie inside a wide gap, and make the real one narrower still."], "caution": "Some of these results are doubtful; see the notes after them.", "structure": {"cell": {"a": 5.672, "b": 11.505, "c": 12.647}, "sites": [["Na", "4a", 0.0692, 0.2108, 0.3961], ["Ba", "4a", 0.1043, 0.881, 0.4209], ["Nd", "4a", 0.1186, 0.5265, 0.3594], ["Si", "4a", 0.0967, 0.1544, 0.6415], ["Si", "4a", 0.1027, 0.4146, 0.6227], ["Si", "4a", 0.104, 0.8024, 0.6884], ["O", "4a", 0.0097, 0.5056, 0.5376], ["O", "4a", 0.0277, 0.5594, 0.9317], ["O", "4a", 0.0937, 0.6809, 0.7602], ["O", "4a", 0.096, 0.9053, 0.7811], ["O", "4a", 0.1055, 0.2798, 0.5729], ["O", "4a", 0.1234, 0.3098, 0.8867], ["O", "4a", 0.1411, 0.8704, 0.1836], ["O", "4a", 0.1442, 0.5584, 0.1738], ["O", "4a", 0.1534, 0.1849, 0.1252]], "relaxed_in": "r²SCAN", "starting_structure": "a calculated one from the Materials Project"}, "values": {"electron_mass_mₑ": 0.47, "electron_masses_by_direction_mₑ": {"along a": 0.46, "along c": 0.47, "along b": 0.47}, "electron_density_of_states_mass_mₑ": 0.46, "effective_density_of_conduction_states_at_300_K_per_cm3": 7.8e+18, "conduction_bottom_at": "Γ", "distance_to_the_next_conduction_band_eV": 0.77, "hole_mass_mₑ": 8.9, "hole_masses_by_direction_mₑ": {"along a": 5.9, "along b": 8.0, "along c": 23}, "hole_density_of_states_mass_mₑ": 6.1, "effective_density_of_valence_states_at_300_K_per_cm3": 3.8e+20, "valence_top_at": "Γ", "distance_to_the_next_valence_band_eV": 0.0}, "ground_state": {"method": "r²SCAN", "program": "our DFT code", "energy_above_hull_meV_per_atom": 0, "magnetic_order_without_4f_moments": "none"}, "notes_on_the_results": {"on_the_method": {"known_error": "We have no test on bands as narrow as its holes', whose masses depend strongly on the functional, and whose real carriers often hop as small polarons."}}, "run_times": {"this_property": ["Our DFT code, r²SCAN single point with band energies, 6 runs (60 atoms, 12 k-points): from 23 s (bands at 9 k-points) to 6.4 min (bands at 320 k-points) on 16 vCPUs (AMD EPYC), summing to 16 min.", "BoltzTraP2, band interpolation and Boltzmann transport (60 atoms, 18 bands, 198 irreducible k-points): 7 s on 4 vCPUs (AMD EPYC).", "Together these used 4.3 vCPU-hours."]}}